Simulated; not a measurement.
{"material": "β-Al₁.₂₅In₀.₅Ga₀.₂₅O₃/β-Al₀.₂₅In₀.₂₅Ga₁.₅O₃ on β-Al₁.₂₅In₀.₅Ga₀.₂₅O₃(010)", "family": "junctions of β-Ga₂O₃'s alloys", "design": {"substrate": "beta-Al1.25In0.5Ga0.25O3", "face": "010", "first": "beta-Al1.25In0.5Ga0.25O3", "second": "beta-Al0.25In0.25Ga1.5O3"}, "junction": "β-Al₁.₂₅In₀.₅Ga₀.₂₅O₃/β-Al₀.₂₅In₀.₂₅Ga₁.₅O₃ on β-Al₁.₂₅In₀.₅Ga₀.₂₅O₃(010)", "structure": "β-gallia", "substrate": "β-Al₁.₂₅In₀.₅Ga₀.₂₅O₃", "face": "(010)", "method": {"program": "dft", "version": "0.2.0 for most permittivities and relaxations of superlattices", "settings": "PAW at 520 eV. Each layer is relaxed in r²SCAN as a strained bulk crystal. Its band edges are those of a dielectric-dependent hybrid, which is PBE0 with its share of exact exchange set once to the inverse of the layer's electronic permittivity in r²SCAN. r²SCAN adds the shifts from a finer k-mesh and from spin–orbit coupling. The potentials at the atoms of an r²SCAN superlattice line up the two layers, whose middles are held while the interfaces relax, and the barriers are the mean of its two interfaces'."}, "check_against_measurements": {"summary": "The barrier for electrons was compared with 10 measured junctions of β-(Al,Ga)₂O₃ on β-Ga₂O₃ (Bhuiyan et al., 2020, 2021 and 2023; Wakabayashi et al., 2018), each a valence offset from photoemission plus measured gaps, with up to 52% Al, which was rounded to eighths. Its mean error was 0.07 eV in a value and 0.12 eV in a change between two junctions, but nine of the ten come from one laboratory and are uncertain by 0.15 to 0.2 eV, and four are on (100), which isn't offered here since its calculated value depends by up to 0.2 eV on where the alloy's cell is cut. The barrier for holes, on which the type of alignment rests, failed its check, and the face's effect, alloys with In or more Al, other substrates and the gaps are unchecked.", "properties": {"barrier for electrons": {"bar": "met", "least_change_taken_as_resolved": "0.2 eV"}}, "failed": {"barrier for holes": "an error in a change of 0.133 eV, against a bar of 0.06 and 0.125 for predicting no change"}}, "warnings": "An alloy is one small ordered cell, the interfaces are undoped, and the atoms don't vibrate. Whether a layer could be grown, or would relax its strain, separate or take another structure, is untested.", "definitions": "The barrier for electrons is the second layer's conduction edge less the first's, and that for holes is the first's valence edge less the second's. Of the four methods, the last is the result, and the only one that the check against measurements speaks of. The substrate only sets the lattice in the plane. Strain is positive under tension, against a lattice that in an alloy is interpolated linearly between calculated ones.", "barriers_from_the_first_layer_into_the_second_eV": {"r²SCAN": {"electrons": -0.385, "holes": 0.04}, "HSE06": {"electrons": -0.311, "holes": 0.012}, "dielectric-dependent hybrid": {"electrons": -0.412, "holes": -0.199}, "that hybrid with spin–orbit coupling": {"electrons": -0.413, "holes": -0.199}}, "calculated_alignment": "straddling (type I)", "layers": [{"material": "β-Al₁.₂₅In₀.₅Ga₀.₂₅O₃", "is_an_ordered_model_of_an_alloy": true, "strains_along_the_cell_vectors_in_the_plane_percent": [0.0, 0.0], "principal_strains_in_the_plane_percent": [0.0, 0.0], "strain_along_the_growth_percent": 0.45, "mean_bonds_A": {"In–O": 2.138, "Al–O": 1.974, "Al–O in tetrahedra": 1.783, "Ga–O in tetrahedra": 1.825}, "electronic_permittivity_r2scan": 3.32, "share_of_exact_exchange": 0.301, "orbitals_of_the_edges_r2scan": {"valence": {"O 2p": 0.969, "Al 3p": 0.019}, "conduction": {"O 2s": 0.272, "O 2p": 0.115, "In 5s": 0.267, "In 5p": 0.021, "Al 3s": 0.172, "Al 3p": 0.009, "Ga 4s": 0.142}}, "gap_eV": {"r²SCAN": 3.273, "HSE06": 4.345, "dielectric-dependent hybrid": 5.589, "that hybrid with spin–orbit coupling": 5.591}, "structure_before_relaxing_A": {"symbols": ["O", "O", "O", "O", "O", "O", "O", "O", "O", "O", "O", "O", "In", "In", "Al", "Al", "Al", "Al", "Al", "Ga"], "cell": [[5.796, 0.0, 0.0], [-2.772943, 12.023382, 0.0], [0.0, 0.0, 3.052]], "positions": [[0.180024, 1.983858, 0.0], [2.783429, 2.080045, 0.0], [0.114192, 5.963597, 0.0], [2.908865, 6.059784, 0.0], [0.239628, 9.943337, 0.0], [2.843033, 10.039524, 0.0], [4.295336, 0.048094, 1.526], [1.6261, 3.931646, 1.526], [4.229504, 4.027833, 1.526], [-1.206447, 7.995549, 1.526], [1.396957, 8.091736, 1.526], [-1.272279, 11.975288, 1.526], [3.033255, 4.08795, 0.0], [-0.010198, 7.935432, 0.0], [1.376273, 1.923741, 1.526], [1.646784, 10.099641, 1.526], [4.358255, 1.082104, 0.0], [-1.335198, 10.941277, 0.0], [0.051273, 4.929586, 1.526], [2.971784, 7.093795, 1.526]]}, "structure_after_relaxing_A": {"symbols": ["O", "O", "O", "O", "O", "O", "O", "O", "O", "O", "O", "O", "In", "In", "Al", "Al", "Al", "Al", "Al", "Ga"], "cell": [[5.796, 0.0, 0.0], [-2.772943, 12.023382, 0.0], [0.0, 0.0, 3.065629]], "positions": [[0.158764, 1.756572, 0.0], [2.737411, 1.861389, 0.0], [0.141021, 5.768634, 0.0], [2.864373, 6.169412, 0.0], [0.282814, 10.167092, 0.0], [2.852048, 10.274099, 0.0], [4.307648, 0.109487, 1.532814], [1.438601, 3.718016, 1.532814], [4.353495, 3.993403, 1.532814], [-1.283507, 8.101518, 1.532814], [1.555545, 8.332977, 1.532814], [-1.294039, 11.923771, 1.532814], [2.961758, 4.014825, 0.0], [0.090115, 7.97095, 0.0], [1.30202, 1.74214, 1.532814], [1.69919, 10.295278, 1.532814], [4.338214, 0.999492, 0.0], [-1.320694, 11.020765, 0.0], [0.05937, 4.84334, 1.532814], [2.986421, 7.170659, 1.532814]]}}, {"material": "β-Al₀.₂₅In₀.₂₅Ga₁.₅O₃", "is_an_ordered_model_of_an_alloy": true, "strains_along_the_cell_vectors_in_the_plane_percent": [-0.72, -0.33], "principal_strains_in_the_plane_percent": [-0.83, -0.07], "strain_along_the_growth_percent": 0.13, "mean_bonds_A": {"In–O": 2.134, "Ga–O": 2.005, "Al–O": 1.95, "Ga–O in tetrahedra": 1.843}, "electronic_permittivity_r2scan": 3.7, "share_of_exact_exchange": 0.271, "orbitals_of_the_edges_r2scan": {"valence": {"O 2p": 0.985, "Ga 3d": 0.011}, "conduction": {"O 2s": 0.304, "O 2p": 0.038, "In 5s": 0.121, "Ga 4s": 0.486, "Ga 4p": 0.011, "Al 3s": 0.038}}, "gap_eV": {"r²SCAN": 2.928, "HSE06": 4.046, "dielectric-dependent hybrid": 4.978, "that hybrid with spin–orbit coupling": 4.979}, "structure_before_relaxing_A": {"symbols": ["O", "O", "O", "O", "O", "O", "O", "O", "O", "O", "O", "O", "In", "Ga", "Ga", "Al", "Ga", "Ga", "Ga", "Ga"], "cell": [[5.796, 0.0, 0.0], [-2.772943, 12.023382, 0.0], [0.0, 0.0, 3.078336]], "positions": [[0.180024, 1.983858, 0.0], [2.783429, 2.080045, 0.0], [0.114192, 5.963597, 0.0], [2.908865, 6.059784, 0.0], [0.239628, 9.943337, 0.0], [2.843033, 10.039524, 0.0], [4.295336, 0.048094, 1.539168], [1.6261, 3.931646, 1.539168], [4.229504, 4.027833, 1.539168], [-1.206447, 7.995549, 1.539168], [1.396957, 8.091736, 1.539168], [-1.272279, 11.975288, 1.539168], [3.033255, 4.08795, 0.0], [-0.010198, 7.935432, 0.0], [1.376273, 1.923741, 1.539168], [1.646784, 10.099641, 1.539168], [4.358255, 1.082104, 0.0], [-1.335198, 10.941277, 0.0], [0.051273, 4.929586, 1.539168], [2.971784, 7.093795, 1.539168]]}, "structure_after_relaxing_A": {"symbols": ["O", "O", "O", "O", "O", "O", "O", "O", "O", "O", "O", "O", "In", "Ga", "Ga", "Al", "Ga", "Ga", "Ga", "Ga"], "cell": [[5.796, 0.0, 0.0], [-2.772943, 12.023382, 0.0], [0.0, 0.0, 3.074029]], "positions": [[0.11518, 1.832283, -0.0], [2.720078, 1.923684, -0.0], [0.183794, 6.06315, 0.0], [2.968777, 6.243994, 0.0], [0.271164, 9.977105, 0.0], [2.777369, 10.05444, -0.0], [4.277632, -0.07231, 1.537015], [1.518844, 3.855964, 1.537015], [4.404923, 4.030576, 1.537015], [-1.148381, 8.079112, 1.537015], [1.429491, 8.216217, 1.537015], [-1.323741, 11.892059, 1.537015], [3.022728, 4.099633, -0.0], [0.045298, 8.006745, 0.0], [1.297463, 1.797728, 1.537015], [1.626418, 10.114754, 1.537015], [4.303318, 0.940134, -0.0], [-1.373667, 10.881806, -0.0], [0.096439, 5.043773, 1.537015], [3.017439, 7.252972, 1.537015]]}}], "superlattice": {"thicknesses_A": {"β-Al₀.₂₅In₀.₂₅Ga₁.₅O₃": 10.8, "β-Al₁.₂₅In₀.₅Ga₀.₂₅O₃": 10.7}, "atoms_held": [2, 5, 9, 12, 16, 19, 22, 25, 29, 32, 36, 39, 44, 47, 50, 53, 58, 61, 64, 67, 71, 74, 78, 81, 85, 88, 93, 96, 100, 103, 107, 110, 113, 116, 121, 124, 127, 130, 135, 138], "structure_before_relaxing_A": {"symbols": ["O", "O", "O", "O", "O", "O", "O", "O", "O", "O", "O", "O", "O", "O", "O", "O", "O", "O", "O", "O", "O", "O", "O", "O", "O", "O", "O", "O", "O", "O", "O", "O", "O", "O", "O", "O", "O", "O", "O", "O", "O", "O", "In", "In", "In", "In", "Ga", "Ga", "Ga", "Ga", "Ga", "Ga", "Al", "Al", "Al", "Al", "Ga", "Ga", "Ga", "Ga", "Ga", "Ga", "Ga", "Ga", "Ga", "Ga", "Ga", "Ga", "Ga", "Ga", "O", "O", "O", "O", "O", "O", "O", "O", "O", "O", "O", "O", "O", "O", "O", "O", "O", "O", "O", "O", "O", "O", "O", "O", "O", "O", "O", "O", "O", "O", "O", "O", "O", "O", "O", "O", "O", "O", "O", "O", "O", "O", "In", "In", "In", "In", "In", "In", "In", "Al", "Al", "Al", "Al", "Al", "Al", "Al", "Al", "Al", "Al", "Al", "Al", "Al", "Al", "Al", "Al", "Al", "Al", "Ga", "Ga", "Ga"], "cell": [[5.796, 0.0, 0.0], [-2.772943, 12.023382, 0.0], [0.0, 0.0, 21.488803]], "positions": [[0.11518, 1.832283, -0.0], [0.11518, 1.832283, 3.074029], [0.11518, 1.832283, 6.148058], [0.11518, 1.832283, 9.222087], [2.720078, 1.923684, 3.074029], [2.720078, 1.923684, 6.148058], [2.720078, 1.923684, 9.222087], [0.183794, 6.06315, -0.0], [0.183794, 6.06315, 3.074029], [0.183794, 6.06315, 6.148058], [0.183794, 6.06315, 9.222087], [2.968777, 6.243994, 3.074029], [2.968777, 6.243994, 6.148058], [2.968777, 6.243994, 9.222087], [0.271164, 9.977105, -0.0], [0.271164, 9.977105, 3.074029], [0.271164, 9.977105, 6.148058], [0.271164, 9.977105, 9.222087], [2.777369, 10.05444, 3.074029], [2.777369, 10.05444, 6.148058], [2.777369, 10.05444, 9.222087], [1.504689, 11.951072, 1.537015], [1.504689, 11.951072, 4.611044], [1.504689, 11.951072, 7.685073], [1.518844, 3.855964, 1.537015], [1.518844, 3.855964, 4.611044], [1.518844, 3.855964, 7.685073], [1.518844, 3.855964, 10.759102], [4.404923, 4.030576, 1.537015], [4.404923, 4.030576, 4.611044], [4.404923, 4.030576, 7.685073], [-1.148381, 8.079112, 1.537015], [-1.148381, 8.079112, 4.611044], [-1.148381, 8.079112, 7.685073], [-1.148381, 8.079112, 10.759102], [1.429491, 8.216217, 1.537015], [1.429491, 8.216217, 4.611044], [1.429491, 8.216217, 7.685073], [-1.323741, 11.892059, 1.537015], [-1.323741, 11.892059, 4.611044], [-1.323741, 11.892059, 7.685073], [-1.323741, 11.892059, 10.759102], [3.022728, 4.099633, -0.0], [3.022728, 4.099633, 3.074029], [3.022728, 4.099633, 6.148058], [3.022728, 4.099633, 9.222087], [0.045298, 8.006745, 3.074029], [0.045298, 8.006745, 6.148058], [0.045298, 8.006745, 9.222087], [1.297463, 1.797728, 1.537015], [1.297463, 1.797728, 4.611044], [1.297463, 1.797728, 7.685073], [1.626418, 10.114754, 1.537015], [1.626418, 10.114754, 4.611044], [1.626418, 10.114754, 7.685073], [1.626418, 10.114754, 10.759102], [4.303318, 0.940134, -0.0], [4.303318, 0.940134, 3.074029], [4.303318, 0.940134, 6.148058], [4.303318, 0.940134, 9.222087], [-1.373667, 10.881806, 3.074029], [-1.373667, 10.881806, 6.148058], [-1.373667, 10.881806, 9.222087], [0.096439, 5.043773, 1.537015], [0.096439, 5.043773, 4.611044], [0.096439, 5.043773, 7.685073], [3.017439, 7.252972, 1.537015], [3.017439, 7.252972, 4.611044], [3.017439, 7.252972, 7.685073], [3.017439, 7.252972, 10.759102], [0.158764, 1.756572, 12.291916], [0.158764, 1.756572, 15.357545], [0.158764, 1.756572, 18.423174], [2.737411, 1.861389, 12.291916], [2.737411, 1.861389, 15.357545], [2.737411, 1.861389, 18.423174], [2.737411, 1.861389, 0.0], [0.141021, 5.768634, 12.291916], [0.141021, 5.768634, 15.357545], [0.141021, 5.768634, 18.423174], [2.864373, 6.169412, 12.291916], [2.864373, 6.169412, 15.357545], [2.864373, 6.169412, 18.423174], [2.864373, 6.169412, 0.0], [0.282814, 10.167092, 12.291916], [0.282814, 10.167092, 15.357545], [0.282814, 10.167092, 18.423174], [2.852048, 10.274099, 12.291916], [2.852048, 10.274099, 15.357545], [2.852048, 10.274099, 18.423174], [2.852048, 10.274099, 0.0], [4.307648, 0.109487, 10.759101], [4.307648, 0.109487, 13.82473], [4.307648, 0.109487, 16.890359], [4.307648, 0.109487, 19.955988], [1.438601, 3.718016, 13.82473], [1.438601, 3.718016, 16.890359], [1.438601, 3.718016, 19.955988], [4.353495, 3.993403, 10.759101], [4.353495, 3.993403, 13.82473], [4.353495, 3.993403, 16.890359], [4.353495, 3.993403, 19.955988], [-1.283507, 8.101518, 13.82473], [-1.283507, 8.101518, 16.890359], [-1.283507, 8.101518, 19.955988], [1.555545, 8.332977, 10.759101], [1.555545, 8.332977, 13.82473], [1.555545, 8.332977, 16.890359], [1.555545, 8.332977, 19.955988], [-1.294039, 11.923771, 13.82473], [-1.294039, 11.923771, 16.890359], [-1.294039, 11.923771, 19.955988], [2.961758, 4.014825, 12.291916], [2.961758, 4.014825, 15.357545], [2.961758, 4.014825, 18.423174], [0.090115, 7.97095, 12.291916], [0.090115, 7.97095, 15.357545], [0.090115, 7.97095, 18.423174], [0.090115, 7.97095, 0.0], [1.30202, 1.74214, 10.759101], [1.30202, 1.74214, 13.82473], [1.30202, 1.74214, 16.890359], [1.30202, 1.74214, 19.955988], [1.69919, 10.295278, 13.82473], [1.69919, 10.295278, 16.890359], [1.69919, 10.295278, 19.955988], [4.338214, 0.999492, 12.291916], [4.338214, 0.999492, 15.357545], [4.338214, 0.999492, 18.423174], [-1.320694, 11.020765, 12.291916], [-1.320694, 11.020765, 15.357545], [-1.320694, 11.020765, 18.423174], [-1.320694, 11.020765, 0.0], [0.05937, 4.84334, 10.759101], [0.05937, 4.84334, 13.82473], [0.05937, 4.84334, 16.890359], [0.05937, 4.84334, 19.955988], [2.986421, 7.170659, 13.82473], [2.986421, 7.170659, 16.890359], [2.986421, 7.170659, 19.955988]]}, "structure_after_relaxing_A": {"symbols": ["O", "O", "O", "O", "O", "O", "O", "O", "O", "O", "O", "O", "O", "O", "O", "O", "O", "O", "O", "O", "O", "O", "O", "O", "O", "O", "O", "O", "O", "O", "O", "O", "O", "O", "O", "O", "O", "O", "O", "O", "O", "O", "In", "In", "In", "In", "Ga", "Ga", "Ga", "Ga", "Ga", "Ga", "Al", "Al", "Al", "Al", "Ga", "Ga", "Ga", "Ga", "Ga", "Ga", "Ga", "Ga", "Ga", "Ga", "Ga", "Ga", "Ga", "Ga", "O", "O", "O", "O", "O", "O", "O", "O", "O", "O", "O", "O", "O", "O", "O", "O", "O", "O", "O", "O", "O", "O", "O", "O", "O", "O", "O", "O", "O", "O", "O", "O", "O", "O", "O", "O", "O", "O", "O", "O", "O", "O", "In", "In", "In", "In", "In", "In", "In", "Al", "Al", "Al", "Al", "Al", "Al", "Al", "Al", "Al", "Al", "Al", "Al", "Al", "Al", "Al", "Al", "Al", "Al", "Ga", "Ga", "Ga"], "cell": [[5.796, 0.0, 0.0], [-2.772943, 12.023382, 0.0], [0.0, 0.0, 21.488803]], "positions": [[0.162646, 1.818441, -0.074646], [0.123617, 1.836526, 3.066393], [0.11518, 1.832283, 6.148058], [0.161691, 1.809592, 9.292662], [2.714219, 1.907159, 3.078037], [2.720078, 1.923684, 6.148058], [2.708011, 1.907354, 9.284865], [0.166229, 5.842789, -0.109565], [0.165055, 6.041254, 3.037737], [0.183794, 6.06315, 6.148058], [0.179091, 5.993697, 9.329523], [2.930323, 6.193975, 3.116961], [2.968777, 6.243994, 6.148058], [2.927638, 6.192982, 9.171622], [0.271758, 10.136861, 0.009526], [0.279134, 10.001543, 3.089566], [0.271164, 9.977105, 6.148058], [0.279483, 10.014883, 9.20867], [2.778958, 10.108256, 3.077661], [2.777369, 10.05444, 6.148058], [2.782882, 10.145377, 9.229597], [1.5215, 12.017072, 1.527892], [1.504689, 11.951072, 4.611044], [1.508587, 11.985052, 7.700685], [1.513551, 3.812191, 1.540739], [1.518844, 3.855964, 4.611044], [1.509895, 3.84833, 7.684767], [1.456217, 3.77824, 10.759023], [4.372168, 3.971565, 1.522126], [4.404923, 4.030576, 4.611044], [4.406403, 4.028515, 7.689981], [-1.221166, 8.101298, 1.699661], [-1.148381, 8.079112, 4.611044], [-1.13546, 8.047383, 7.670456], [-1.21405, 8.100246, 10.590291], [1.480682, 8.268773, 1.624552], [1.429491, 8.216217, 4.611044], [1.440508, 8.225154, 7.693725], [-1.315946, 11.885093, 1.487525], [-1.323741, 11.892059, 4.611044], [-1.31635, 11.904391, 7.682249], [-1.303678, 11.936326, 10.809905], [2.976761, 4.068261, -0.010557], [3.017952, 4.061141, 3.079518], [3.022728, 4.099633, 6.148058], [3.007425, 4.059103, 9.223228], [0.058255, 8.022906, 3.122291], [0.045298, 8.006745, 6.148058], [0.071667, 8.013477, 9.175412], [1.288478, 1.774645, 1.510952], [1.297463, 1.797728, 4.611044], [1.282795, 1.797186, 7.700234], [1.666856, 10.192011, 1.522314], [1.626418, 10.114754, 4.611044], [1.630081, 10.150014, 7.704277], [1.667087, 10.208598, 10.782509], [4.322187, 0.98353, -0.026752], [4.310254, 0.95206, 3.086017], [4.303318, 0.940134, 6.148058], [4.32314, 0.965626, 9.251045], [-1.360269, 10.904834, 3.055114], [-1.373667, 10.881806, 6.148058], [-1.351828, 10.937804, 9.253419], [0.07339, 4.965501, 1.522859], [0.096439, 5.043773, 4.611044], [0.094019, 5.055396, 7.719898], [2.998464, 7.219531, 1.610273], [3.017439, 7.252972, 4.611044], [3.021187, 7.246297, 7.673262], [3.006233, 7.21404, 10.683776], [0.153224, 1.769278, 12.30266], [0.158764, 1.756572, 15.357545], [0.16046, 1.763463, 18.413402], [2.746836, 1.884014, 12.281365], [2.737411, 1.861389, 15.357545], [2.739001, 1.864649, 18.424551], [2.701242, 1.905379, -0.067608], [0.168563, 5.785619, 12.330653], [0.141021, 5.768634, 15.357545], [0.142026, 5.778966, 18.397068], [2.915345, 6.223516, 12.241897], [2.864373, 6.169412, 15.357545], [2.874592, 6.18794, 18.442496], [2.930803, 6.227969, 0.055636], [0.271215, 10.128869, 12.283227], [0.282814, 10.167092, 15.357545], [0.283898, 10.151482, 18.407084], [2.856855, 10.200532, 12.295025], [2.852048, 10.274099, 15.357545], [2.862402, 10.241999, 18.406993], [2.846251, 10.194843, -0.005229], [4.295793, 0.017744, 10.824698], [4.307558, 0.094056, 13.82662], [4.307648, 0.109487, 16.890359], [4.305543, 0.041596, 19.887073], [1.448451, 3.720924, 13.82134], [1.438601, 3.718016, 16.890359], [1.452722, 3.745506, 19.934607], [4.390666, 4.057805, 10.757009], [4.353117, 3.998086, 13.823553], [4.353495, 3.993403, 16.890359], [4.357842, 4.007876, 19.943506], [-1.278095, 8.099796, 13.80641], [-1.283507, 8.101518, 16.890359], [-1.295305, 8.143468, 19.973533], [1.490586, 8.274935, 10.665384], [1.5365, 8.320347, 13.809288], [1.555545, 8.332977, 16.890359], [1.529741, 8.320597, 19.9711], [-1.296366, 11.921594, 13.821514], [-1.294039, 11.923771, 16.890359], [-1.303923, 11.908369, 19.946736], [2.978282, 4.058235, 12.279281], [2.961758, 4.014825, 15.357545], [2.962531, 4.034111, 18.417111], [0.061095, 7.946215, 12.235095], [0.090115, 7.97095, 15.357545], [0.078941, 7.963612, 18.433928], [0.046478, 7.976312, 0.053259], [1.323676, 1.770792, 10.79491], [1.302698, 1.749203, 13.826452], [1.30202, 1.74214, 16.890359], [1.330281, 1.748333, 19.920052], [1.69384, 10.269147, 13.832115], [1.69919, 10.295278, 16.890359], [1.703902, 10.244196, 19.930797], [4.337119, 0.996353, 12.30429], [4.338214, 0.999492, 15.357545], [4.341497, 1.00521, 18.408643], [-1.330703, 10.988598, 12.309127], [-1.320694, 11.020765, 15.357545], [-1.318194, 11.001927, 18.41263], [-1.338074, 10.973751, -0.031348], [0.089809, 4.923526, 10.772104], [0.064067, 4.841537, 13.836331], [0.05937, 4.84334, 16.890359], [0.065645, 4.847746, 19.914686], [2.981521, 7.178214, 13.811884], [2.986421, 7.170659, 16.890359], [2.982383, 7.192145, 19.981814]]}}, "run_times": ["r²SCAN relaxation of a strained layer in the DFT code, 2 runs (20 atoms): 27 to 42 s each on 16 vCPUs (AMD EPYC).", "r²SCAN bands and permittivity of a strained layer in the DFT code, 2 runs (20 atoms): 73 to 79 s each on 16 vCPUs (AMD EPYC).", "r²SCAN, HSE06, dielectric-dependent hybrid and spin–orbit levels of a strained layer in the DFT code, 2 runs (20 atoms): 71 to 72 s each on 16 vCPUs (AMD EPYC).", "r²SCAN relaxation of the superlattice (140 atoms): 84 s on 16 vCPUs (AMD EPYC)."]}